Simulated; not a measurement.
{"material": "amorphous SiO₂/largely crystalline HfO₂ with an oxide layer of 50% Sc and 50% Zr", "family": "dipole layers between amorphous silica and largely crystalline hafnia", "design": {"dopant": "Sc", "codopant": "Zr", "share": 50}, "added_cations_1e14_per_cm2": {"Sc": 3.63, "Zr": 3.63}, "method": "Learned potentials made this structure. NEP89 quenched the two films, and PET-MAD relaxed them, and then, with every mass set to 25 u, melted the middle of the stack at 5000 K, held it at 3200 K for 4.5 ps, cooled it to 1400 K in 9 ps and then to 100 K, and relaxed it. r²SCAN at 500 eV (PAW, Γ point, dipole correction) then relaxed it for up to 12 steps, towards 0.12 eV/Å. Atoms tagged 0 stayed where the potentials put them, and those tagged 2 moved as one body. The undoped stacks' and crystalline oxides' values were calculated beforehand in the DFT code, with the same PAW files. A threshold shift is the vacuum step of a blank, which is the same stack with a layer of HfO₂, less this stack's.", "check_against_measurements": "This method missed its check: for six elements, differences between mean shifts were 0.32 V off, where 0.25 was allowed and predicting no change gives 0.44. That supports a large change's direction, and not its size. The other quantities are unchecked. Measured with Sc alone, in other stacks: −0.05 V for a whole film of its oxide, with fixed charge taken out (Adachi et al., ECS Transactions 11(4), 157, 2007). No measured shift was compared for Zr.", "limits": "There is no silicon channel, gate metal or fixed charge, and the layer was put at the interface by hand. The potentials have no explicit long-range electrostatics. PET-MAD's energies favour large dipoles more than r²SCAN's do, so it probably exaggerates differences between layers. The slab's free faces can set its gap. The melt's height is fixed by an assumed volume for each oxide, which the added thickness mostly repeats.", "note": "This is one small glass. Its step scatters from glass to glass by 0.6 to 1.2 V, depending on the layer, so only the mean of many is a prediction. A state's shares are as the DFT code divides it among the atoms, and another division would give other shares.", "zero_of_the_shifts": "The blank only adds HfO₂ to HfO₂, which should shift nothing, yet its vacuum step lies 0.26 ± 0.05 V from that of the stack with no layer, for an unknown cause. So the zero of these shifts is unsure by about that much, and those from the blank were mostly more negative than the measured ones. This layer's mean shift is negative from the blank and positive from the stack with no layer, so the calculation doesn't show which way it moves a threshold.", "threshold_shift_of_all_cells_V": {"mean": -0.01, "standard_error": 0.059, "cells": 127, "mean_from_the_stack_with_no_layer": 0.251}, "r2SCAN": {"vacuum_step_hafnia_less_silica_eV": -1.418, "slab_gap_eV": 3.547, "highest_filled_state_shares": {"O": 0.95, "Si": 0.0, "Hf": 0.05, "Zr": 0.0, "Sc": 0.0}, "lowest_empty_state_shares": {"O": 0.32, "Si": 0.0, "Hf": 0.09, "Zr": 0.54, "Sc": 0.04}, "threshold_shift_V": -0.222, "largest_force_left_eV_per_angstrom": 0.074, "dopants": {"Sc": {"effective_coordination_number": 4.35, "oxygen_bond_angstrom": 2.044, "share_of_its_oxygens_on_Si": 0.73, "share_of_its_oxygens_on_Hf": 0.27}, "Zr": {"effective_coordination_number": 5.03, "oxygen_bond_angstrom": 2.088, "share_of_its_oxygens_on_Si": 0.19, "share_of_its_oxygens_on_Hf": 0.75}}, "Si_O_Si_bridges": 40, "oxygens_on_one_Si": 17, "O_O_bonds": 0}, "HSE06_on_that_structure": {"vacuum_step_hafnia_less_silica_eV": -1.537, "slab_gap_eV": 4.632}, "structure_from_the_learned_potentials": {"cell_angstrom": [10.5, 10.5, 29.0], "elements": "O O Si O Si O Si O O O O Si O Si O O Si O O O O O O Si O O O O Si O O O Si Si Si O O Si O O Si O Si O O Si Si O O Si O Si Si O Si Si O O O O O O O O O O O Si O O Si Si O O Hf Hf O O O Hf Hf O O O O Hf Hf O Hf O Hf Hf O O O O O O O Hf Hf O O O O O O O O O Hf Hf O O O Hf Hf O O Hf O Hf O O O O Hf O Hf Hf O Hf Hf O O O O O Hf O Hf O O O O O O Zr O O O Zr O O O Zr Sc O Sc O O Sc Zr O O Sc", "tags": "0000110011101101010100000011000010000101101100111010111101000110010010101112212211121221222121112122111121111221121212222122211122211222121212211111111111111111111111", "positions_angstrom": [[2.664, 7.051, 7.491], [5.564, 3.476, 7.963], [6.219, 0.589, 6.993], [2.446, 10.055, 8.903], [4.101, 4.018, 11.877], [6.603, 10.194, 10.178], [6.163, 3.412, 6.462], [1.375, 8.033, 5.458], [0.09, 7.158, 12.53], [6.803, 6.888, 10.169], [9.36, 6.946, 15.671], [8.824, 4.387, 7.28], [4.476, 5.595, 11.986], [6.705, 2.936, 12.143], [7.292, 1.156, 8.105], [9.121, 9.248, 14.586], [5.41, 6.345, 5.969], [3.963, 7.141, 9.826], [6.736, 7.254, 5.659], [0.336, 10.345, 10.2], [0.376, 8.959, 7.71], [8.032, 5.595, 7.96], [9.531, 3.603, 8.52], [0.558, 3.048, 8.542], [3.46, 4.846, 8.541], [6.916, 9.828, 6.258], [7.381, 1.957, 13.289], [6.582, 2.267, 10.667], [0.179, 8.973, 6.111], [4.008, 6.889, 5.274], [3.392, 2.081, 8.563], [5.607, 4.732, 5.645], [1.23, 4.139, 11.323], [7.649, 8.38, 6.45], [3.836, 6.4, 8.418], [9.908, 4.815, 6.14], [5.872, 1.86, 5.996], [1.294, 6.775, 19.026], [5.21, 6.528, 7.567], [1.169, 8.008, 10.033], [8.26, 9.073, 13.226], [7.77, 8.082, 8.06], [4.036, 7.017, 11.417], [9.264, 6.6, 10.017], [9.162, 8.438, 5.812], [3.307, 0.58, 7.94], [7.973, 6.79, 9.043], [10.345, 7.015, 20.068], [10.259, 1.409, 12.411], [0.934, 4.253, 6.034], [2.541, 3.733, 12.225], [4.21, 3.451, 8.826], [7.276, 1.085, 9.753], [8.935, 9.695, 11.883], [1.028, 9.342, 9.157], [9.776, 0.457, 11.225], [0.987, 2.714, 5.412], [4.405, 3.515, 10.402], [1.383, 4.032, 7.563], [1.86, 5.415, 5.401], [4.829, 0.07, 7.689], [1.083, 3.102, 10.073], [8.809, 1.256, 10.216], [2.594, 0.757, 6.485], [7.766, 3.491, 6.481], [7.78, 4.174, 12.16], [0.278, 0.039, 5.605], [2.464, 6.873, 5.871], [4.875, 8.278, 12.011], [0.528, 1.597, 7.794], [1.205, 7.106, 11.347], [1.073, 1.298, 6.264], [6.937, 10.336, 16.283], [1.996, 1.466, 18.102], [5.994, 3.264, 18.216], [2.546, 8.673, 23.305], [1.076, 8.676, 21.911], [2.628, 7.451, 12.112], [9.047, 8.684, 21.704], [2.548, 1.671, 23.304], [6.349, 6.583, 18.462], [10.303, 3.557, 19.998], [4.906, 10.422, 20.004], [1.401, 10.424, 23.725], [2.374, 6.76, 20.28], [2.547, 5.169, 23.302], [10.464, 3.422, 22.189], [1.406, 9.234, 16.237], [7.801, 5.175, 23.289], [3.845, 6.922, 23.675], [5.21, 6.924, 22.199], [3.626, 9.191, 13.506], [3.844, 10.422, 23.68], [7.067, 8.994, 18.944], [8.355, 6.893, 18.597], [6.672, 2.972, 16.306], [9.047, 1.674, 21.707], [10.222, 10.196, 19.931], [1.079, 5.172, 21.906], [5.208, 10.423, 22.201], [3.668, 5.167, 19.578], [1.499, 5.625, 10.739], [2.353, 10.356, 19.804], [1.677, 9.385, 13.521], [3.793, 8.677, 21.719], [9.45, 3.495, 15.073], [5.007, 5.082, 17.988], [4.904, 3.368, 20.04], [4.223, 8.883, 17.848], [6.323, 8.675, 21.905], [5.211, 3.422, 22.198], [0.79, 10.308, 18.188], [2.453, 3.565, 19.409], [6.325, 1.672, 21.912], [7.233, 4.719, 19.113], [10.466, 6.924, 22.187], [3.429, 8.706, 19.706], [9.098, 6.927, 23.657], [6.654, 10.421, 23.723], [7.8, 8.675, 23.29], [9.051, 5.176, 21.704], [2.848, 7.837, 16.649], [1.4, 3.424, 23.725], [9.096, 10.426, 23.667], [3.797, 1.67, 21.718], [9.282, 3.99, 17.593], [9.168, 5.132, 19.489], [0.333, 5.685, 18.203], [7.802, 1.672, 23.295], [10.462, 10.426, 22.192], [3.845, 3.419, 23.674], [6.042, 0.053, 18.184], [8.944, 8.669, 19.586], [6.325, 5.175, 21.904], [6.656, 3.427, 23.72], [1.403, 6.921, 23.72], [5.009, 6.962, 19.981], [9.095, 3.425, 23.66], [0.818, 3.078, 18.22], [3.797, 5.17, 21.718], [3.441, 1.628, 19.595], [1.079, 1.675, 21.91], [6.656, 6.925, 23.718], [2.7, 6.265, 18.008], [6.51, 7.326, 16.662], [7.299, 1.628, 18.439], [5.224, 3.262, 12.763], [8.544, 2.398, 16.646], [1.562, 8.333, 18.538], [9.527, 9.162, 17.683], [10.392, 4.34, 12.218], [0.516, 8.246, 14.606], [4.696, 1.649, 18.003], [1.429, 6.635, 15.475], [6.8, 9.72, 13.389], [8.139, 8.383, 16.424], [9.291, 2.934, 13.149], [1.357, 3.88, 16.514], [6.679, 8.583, 11.179], [10.119, 1.416, 17.493], [4.384, 0.371, 14.077], [8.855, 5.987, 11.814], [10.487, 5.173, 16.087], [7.903, 7.564, 12.709], [3.892, 8.042, 15.01], [6.193, 0.743, 14.52]]}, "structure_after_r2SCAN": {"cell_angstrom": [10.5, 10.5, 29.0], "elements": "O O Si O Si O Si O O O O Si O Si O O Si O O O O O O Si O O O O Si O O O Si Si Si O O Si O O Si O Si O O Si Si O O Si O Si Si O Si Si O O O O O O O O O O O Si O O Si Si O O Hf Hf O O O Hf Hf O O O O Hf Hf O Hf O Hf Hf O O O O O O O Hf Hf O O O O O O O O O Hf Hf O O O Hf Hf O O Hf O Hf O O O O Hf O Hf Hf O Hf Hf O O O O O Hf O Hf O O O O O O Zr O O O Zr O O O Zr Sc O Sc O O Sc Zr O O Sc", "tags": "0000110011101101010100000011000010000101101100111010111101000110010010101112212211121221222121112122111121111221121212222122211122211222121212211111111111111111111111", "positions_angstrom": [[2.664, 7.051, 7.491], [5.564, 3.476, 7.963], [6.219, 0.589, 6.993], [2.446, 10.055, 8.903], [4.101, 3.996, 11.888], [6.603, 10.103, 10.124], [6.163, 3.412, 6.462], [1.375, 8.033, 5.458], [0.121, 7.006, 12.488], [6.822, 6.859, 10.174], [9.569, 6.457, 15.456], [8.824, 4.387, 7.28], [4.515, 5.563, 11.998], [6.653, 2.82, 12.089], [7.292, 1.156, 8.105], [9.282, 8.877, 14.526], [5.41, 6.345, 5.969], [3.968, 7.125, 9.829], [6.736, 7.254, 5.659], [0.29, 10.337, 10.102], [0.376, 8.959, 7.71], [8.032, 5.595, 7.96], [9.531, 3.603, 8.52], [0.558, 3.048, 8.542], [3.46, 4.846, 8.541], [6.916, 9.828, 6.258], [7.36, 1.799, 13.158], [6.466, 2.179, 10.603], [0.179, 8.973, 6.111], [4.008, 6.889, 5.274], [3.392, 2.081, 8.563], [5.607, 4.732, 5.645], [1.235, 4.083, 11.302], [7.649, 8.38, 6.45], [3.836, 6.4, 8.418], [9.908, 4.815, 6.14], [5.872, 1.86, 5.996], [1.58, 6.145, 18.821], [5.21, 6.528, 7.567], [1.187, 7.996, 10.026], [8.385, 8.836, 13.181], [7.77, 8.082, 8.06], [4.057, 6.974, 11.414], [9.282, 6.576, 10.0], [9.162, 8.438, 5.812], [3.307, 0.58, 7.94], [7.982, 6.789, 9.04], [10.624, 6.375, 19.852], [10.29, 1.172, 12.434], [0.934, 4.253, 6.034], [2.535, 3.735, 12.238], [4.21, 3.451, 8.826], [7.241, 1.019, 9.748], [9.026, 9.437, 11.799], [1.041, 9.319, 9.136], [9.757, 0.296, 11.214], [0.987, 2.714, 5.412], [4.372, 3.518, 10.403], [1.383, 4.032, 7.563], [1.86, 5.415, 5.401], [4.829, 0.07, 7.689], [1.093, 3.034, 10.069], [8.732, 1.2, 10.354], [2.594, 0.757, 6.485], [7.766, 3.491, 6.481], [7.749, 4.037, 12.065], [0.278, 0.039, 5.605], [2.464, 6.873, 5.871], [4.865, 8.258, 11.991], [0.528, 1.597, 7.794], [1.209, 7.023, 11.28], [1.073, 1.298, 6.264], [7.086, 9.684, 16.117], [2.245, 0.868, 17.904], [6.242, 2.59, 18.02], [2.822, 8.008, 23.088], [1.352, 8.011, 21.694], [2.62, 7.334, 12.083], [9.322, 8.019, 21.487], [2.824, 1.006, 23.087], [6.615, 5.894, 18.236], [10.591, 2.914, 19.767], [5.17, 9.756, 19.813], [1.676, 9.759, 23.508], [2.643, 6.094, 20.084], [2.823, 4.504, 23.085], [10.74, 2.757, 21.972], [1.673, 8.748, 16.145], [8.077, 4.51, 23.072], [4.121, 6.257, 23.457], [5.486, 6.258, 21.982], [3.626, 9.106, 13.489], [4.12, 9.757, 23.462], [7.36, 8.34, 18.652], [8.61, 6.227, 18.417], [6.885, 2.156, 16.033], [9.323, 1.008, 21.49], [10.48, 9.551, 19.737], [1.355, 4.507, 21.689], [5.484, 9.758, 21.984], [3.943, 4.544, 19.357], [1.467, 5.549, 10.657], [2.618, 9.725, 19.59], [1.672, 9.213, 13.536], [4.069, 8.012, 21.501], [9.594, 3.068, 14.914], [5.273, 4.407, 17.756], [5.183, 2.706, 19.819], [4.494, 8.286, 17.655], [6.598, 8.009, 21.688], [5.487, 2.757, 21.981], [1.044, 9.707, 17.989], [2.736, 2.949, 19.18], [6.6, 1.006, 21.695], [7.505, 4.029, 18.885], [10.742, 6.258, 21.97], [3.694, 8.069, 19.501], [9.373, 6.262, 23.44], [6.93, 9.756, 23.506], [8.075, 8.01, 23.073], [9.326, 4.51, 21.486], [3.069, 7.294, 16.439], [1.676, 2.758, 23.508], [9.372, 9.761, 23.45], [4.072, 1.005, 21.501], [9.548, 3.409, 17.402], [9.435, 4.481, 19.29], [0.629, 5.048, 18.005], [8.078, 1.007, 23.077], [10.738, 9.761, 21.974], [4.12, 2.754, 23.457], [6.276, -0.595, 17.985], [9.225, 8.016, 19.372], [6.6, 4.51, 21.687], [6.931, 2.762, 23.502], [1.679, 6.256, 23.503], [5.299, 6.298, 19.76], [9.371, 2.76, 23.443], [1.11, 2.508, 17.973], [4.072, 4.504, 21.501], [3.684, 0.994, 19.392], [1.354, 1.009, 21.692], [6.932, 6.26, 23.501], [2.998, 5.676, 17.798], [6.748, 6.644, 16.45], [7.562, 1.009, 18.233], [5.203, 3.192, 12.752], [8.844, 1.829, 16.455], [1.821, 7.707, 18.353], [9.794, 8.533, 17.486], [10.382, 4.224, 12.18], [0.649, 7.833, 14.49], [4.936, 0.991, 17.808], [1.625, 6.176, 15.299], [6.976, 9.59, 13.302], [8.294, 7.839, 16.273], [9.264, 2.726, 12.985], [1.571, 3.325, 16.246], [6.703, 8.552, 11.214], [10.385, 0.829, 17.242], [4.498, 0.197, 14.139], [8.834, 5.83, 11.747], [10.724, 4.662, 15.874], [7.926, 7.352, 12.707], [4.0, 7.759, 14.792], [6.32, 0.555, 14.544]]}, "run_times": ["melt and quench of 2 cells with the learned potential PET-MAD, 64 runs (166 atoms): 2,042 to 5,586 s each on 4 vCPUs (AMD EPYC, Intel Xeon).", "r²SCAN relaxation, 128 runs (166 atoms): 121 to 901 s each on 16 vCPUs (AMD EPYC, Intel Xeon).", "HSE06 single point, 4 runs (166 atoms): 577 to 1,641 s each on 16 vCPUs (AMD EPYC, Intel Xeon)."]}